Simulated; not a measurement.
{"formula": "Cu2MnS3", "space_group": "Fdd2", "property": "Bader charges", "method": {"name": "r²SCAN, with Bader's analysis of the density", "program": "our DFT code", "known_error": "In our tests on over 100 crystals, our DFT code's and VASP's mean charges of an element differed by 0.01 e in the median, and by about 0.3 e at most, in perchlorates, where our DFT code's match a calculation with all the electrons."}, "notes": ["Sites are numbered by element in the order of the structure's list, and are given only where an element's atoms differ by 0.05 e or more.", "A Bader charge is not an oxidation state: in a salt it's usually smaller, and in an alloy it also counts how the atoms share the space.", "Our own script averages the atoms' charges, and gives any maximum of the density on a bond between two like atoms of a non-metal or metalloid to those atoms.", "Electrons between the atoms, as in an electride, count as an atom's unless the density has a maximum there.", "The remaining notes are on the crystal's structure and ground state.", "Without a U, r²SCAN can turn an insulating sulfide or selenide with moments into a metal, as r²SCAN did GaV₄S₈ in our tests, though most such metals had no gap in HSE06 either.", "r²SCAN can give a metal moments that are too large, or that the real one lacks, and can choose the wrong order."], "structure": {"cell": {"a": 7.442, "b": 22.274, "c": 10.544}, "sites": [["Cu", "8a", 0, 0, 0], ["Cu", "8a", 0, 0, 0.4983], ["Cu", "16b", 0.0039, 0.1669, 0.4967], ["Mn", "16b", 0.004, 0.3321, 0.4978], ["S", "16b", -0.0046, 0.4178, 0.372], ["S", "16b", 0.0004, 0.2508, 0.8711], ["S", "16b", -0.0018, 0.0832, 0.3747]], "relaxed_in": "r²SCAN", "starting_structure": "a calculated one from the Alexandria database"}, "values": {"mean_charges_e": {"Cu": 0.64, "Mn": 1.24, "S": -0.84}, "charges_of_unlike_sites_e": {"S1": -0.89, "S2": -0.81, "S3": -0.82}, "mean_basin_volumes_Å3": {"Cu": 13.0, "Mn": 12.4, "S": 23.6}}, "ground_state": {"method": "r²SCAN", "program": "our DFT code", "energy_above_hull_meV_per_atom": 16, "magnetic_order": "ferrimagnetic"}, "run_times": {"this_property": ["Our DFT code, r²SCAN single point with Bader charges (24 atoms, 240 k-points, spin-polarised): 2.8 min on 16 vCPUs (AMD EPYC)."]}}